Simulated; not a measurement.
{"conductor": "Al3Ir (space group P6_3/mmc)", "space_group": "P6_3/mmc (194)", "shape": "a free-standing wire along [2-1-10]", "atoms_in_the_bare_cut's_repeat": "Al30Ir10", "nominal_diameter_nm_at_r²SCAN's_lattice": 1.35, "series": ["The wires of Al3Ir (space group P6_3/mmc) along [2-1-10]", "Conductors' bare wires of about 1.25 nm in diameter"], "about": "The ballistic conductance counts the channels that are open along the current, with the atoms at rest. It's the most that this perfect periodic structure could pass, with ideal contacts, and isn't a resistivity: a real line conducts far less once it's longer than a mean free path, and roughness can scatter its surface's states most.", "method": "Plane-wave PAW DFT in VASP, in r²SCAN, PBEsol, RPBE and PBEsol+SOC, at 450 eV, with the datasets Al and Ir, about 11 Å of vacuum and no dipole correction. The structure is r²SCAN's, and in PBEsol and RPBE it's scaled evenly to that method's own bulk volume, without being relaxed again. PBEsol+SOC adds spin–orbit coupling to PBEsol's converged potential, without further self-consistency. The self-consistent run, which gives the work function, has a Gaussian smearing of 0.06 eV, and k-points that span 60 Å or more. In its fixed potential we took the bands and their slopes at 43 k-points in r²SCAN, on a mesh that is 3 times as fine near the Fermi level. Our own script then continued each level linearly across its cell of that mesh, found the chemical potential at 300 K, and averaged the number of open channels over the electrons' energies. The bulk's values are calculated likewise, along the same direction. The nominal diameter and cross-section are those of a cylinder that holds the conductor's atoms at the bulk's mean volume for an atom. The excess energy is at 0 K, over as much of the bulk crystal as its atoms make. 1 fΩ m² is 10⁻¹⁵ Ω m², and one quantum is 77.5 µS.", "structure_found_by": "Of the round cuts of about this diameter through the crystal, we took the one that breaks the fewest bonds for its girth and keeps near the formula, by a count of bonds and not by DFT. It keeps r²SCAN's bulk lattice along its axis, in the shortest repeat. PBEsol relaxed all its atoms, both as cut and from a shaken start with no symmetry. The shaken one ended no lower, to within 11 meV, so r²SCAN then relaxed the other. Longer repeats and other packings weren't searched, so it needn't be the lowest form, and a real wire might reconstruct or break up. r²SCAN's relaxation has 0.1 eV of smearing, and k-points that span 80 Å or more. With those it also tried a start with parallel moments and one with mixed signs. No moment of 0.1 μB stayed that lowers the cell by 3 meV, so the final runs start with no spin.", "tests": "Our sums gave free electrons' exact conductance within 1% in one, two and three dimensions, but they can miscount at a node or a small gap, usually upwards, unless the mesh there is very fine. Several metals' bulk conductances are within about 1% of those that a second code, our DFT code, gave by another method, and CoSi's and CuAl2's within 3%. A finer mesh moved most tested bulks' by at most about 1%. In six wires, of Cu, Ru, Mo, NiAl, CoSi and NbAs, a cutoff of 600 eV, 5 Å more vacuum or denser k-points in the self-consistent run moved r²SCAN's conductance by at most 1.3%, its excess energy by 0.2% and its work function by 0.09 eV (2%). Two other settings matter more. ", "lab_check": "The conductance hasn't been checked against measurements. The work functions missed our check, on 24 clean faces of ten elements, in films of 1.5 nm or more, against Derry, Kern and Worth's recommended values (as arXiv:1902.07811 quotes them). On average r²SCAN's were 0.28 eV (5.9%) off, PBEsol's 0.20 eV (4.2%) and RPBE's 0.41 eV (8.7%), mostly too low, where our mark was 5%. Their changes between faces were 38 to 43% off, against a mark of 35%, though about 89% had the right sign.", "results": {"r²SCAN": {"ballistic_conductance_along": {"[2-1-10]": {"in_quanta_of_2e2_over_h": 8.14, "per_area_of_the_cross_section_per_fOhm_m2": 0.441, "the_bulk's_per_fOhm_m2": 0.235, "over_the_bulk's": 1.88, "quanta_with_the_chemical_potential_shifted_by_eV": {"-0.2": 9.08, "-0.1": 9.19, "+0.1": 6.76, "+0.2": 7.06}, "conductivity_over_the_bulk's_if_all_states_had_one_lifetime": 1.67}}, "density_of_states_at_the_chemical_potential_per_eV_and_atom_of_the_conductor": 0.317, "the_bulk's_density_of_states": 0.224, "work_function_eV": 4.49, "excess_energy_eV_per_atom": 0.483, "excess_energy_per_nominal_surface_J_m2": 1.71}, "PBEsol": {"lengths_scaled_by": 0.9998, "ballistic_conductance_along": {"[2-1-10]": {"in_quanta_of_2e2_over_h": 8.58, "per_area_of_the_cross_section_per_fOhm_m2": 0.465, "the_bulk's_per_fOhm_m2": 0.268, "over_the_bulk's": 1.73, "quanta_with_the_chemical_potential_shifted_by_eV": {"-0.2": 9.19, "-0.1": 9.08, "+0.1": 7.22, "+0.2": 8.13}, "conductivity_over_the_bulk's_if_all_states_had_one_lifetime": 1.47}}, "density_of_states_at_the_chemical_potential_per_eV_and_atom_of_the_conductor": 0.348, "the_bulk's_density_of_states": 0.249, "work_function_eV": 4.44, "excess_energy_eV_per_atom": 0.494, "excess_energy_per_nominal_surface_J_m2": 1.75}, "RPBE": {"lengths_scaled_by": 1.0118, "ballistic_conductance_along": {"[2-1-10]": {"in_quanta_of_2e2_over_h": 8.62, "per_area_of_the_cross_section_per_fOhm_m2": 0.456, "the_bulk's_per_fOhm_m2": 0.259, "over_the_bulk's": 1.76, "quanta_with_the_chemical_potential_shifted_by_eV": {"-0.2": 9.06, "-0.1": 9.45, "+0.1": 7.52, "+0.2": 8.37}, "conductivity_over_the_bulk's_if_all_states_had_one_lifetime": 1.48}}, "density_of_states_at_the_chemical_potential_per_eV_and_atom_of_the_conductor": 0.361, "the_bulk's_density_of_states": 0.251, "work_function_eV": 4.33, "excess_energy_eV_per_atom": 0.405, "excess_energy_per_nominal_surface_J_m2": 1.4}, "PBEsol+SOC": {"lengths_scaled_by": 0.9998, "ballistic_conductance_along": {"[2-1-10]": {"in_quanta_of_2e2_over_h": 7.56, "per_area_of_the_cross_section_per_fOhm_m2": 0.409, "the_bulk's_per_fOhm_m2": 0.267, "over_the_bulk's": 1.53, "quanta_with_the_chemical_potential_shifted_by_eV": {"-0.2": 8.71, "-0.1": 8.21, "+0.1": 6.93, "+0.2": 7.37}, "conductivity_over_the_bulk's_if_all_states_had_one_lifetime": 1.08}}, "density_of_states_at_the_chemical_potential_per_eV_and_atom_of_the_conductor": 0.318, "the_bulk's_density_of_states": 0.254}}, "agreement_on_the_conductance_per_area": {"[2-1-10]": {"range_across_methods_as_percent_of_their_mean": 13, "it_is": "above the bulk's in every method"}}, "inside_the_wire": {"about": "In r²SCAN. The shares of the conductance along [2-1-10] weigh each state by its projections on the atoms' spheres, which favour d orbitals.", "a_bond_joins_atoms_of_the_ideal_cut_within_A": 3.06, "percent_of_the_bulk's_bonds_lost": 19, "mean_change_in_a_bond's_length_percent": -0.5, "widest_distance_across_between_nuclei_A": 12.6, "percent_of_atoms_that_lost_a_bond": 55, "percent_of_the_conductance_on_those": 68}, "structure_in_r²SCAN": {"repeat_A": [[4.2693, 0.0, 0.0]], "currents'_directions": {"[2-1-10]": [1.0, 0.0, 0.0]}, "atoms_A": [["Al", 0.0, 5.232, 10.436], ["Al", 2.135, 6.465, 11.746], ["Al", 2.135, 6.465, 9.125], ["Ir", 0.0, 7.648, 10.436], ["Ir", 2.135, 4.019, 10.436], ["Al", 2.135, 8.855, 10.436], ["Al", 0.0, 7.602, 7.803], ["Al", 2.135, 4.039, 7.802], ["Al", 0.0, 7.602, 13.068], ["Al", 2.135, 4.039, 13.069], ["Al", 0.0, 2.864, 11.742], ["Al", 0.0, 2.865, 9.129], ["Ir", 2.135, 6.409, 14.191], ["Al", 0.0, 5.199, 14.613], ["Ir", 2.135, 6.409, 6.68], ["Al", 0.0, 5.199, 6.258], ["Al", 2.135, 1.523, 10.436], ["Al", 0.0, 10.071, 11.742], ["Al", 0.0, 10.071, 9.129], ["Al", 2.135, 8.86, 14.673], ["Al", 2.135, 8.86, 6.198], ["Ir", 0.0, 2.792, 14.24], ["Ir", 0.0, 2.792, 6.631], ["Al", 0.0, 7.71, 4.992], ["Al", 2.135, 3.72, 5.095], ["Al", 0.0, 7.709, 15.879], ["Al", 2.135, 3.72, 15.776], ["Ir", 2.135, 11.253, 10.436], ["Ir", 0.0, 0.586, 10.436], ["Ir", 0.0, 9.85, 14.155], ["Ir", 0.0, 9.85, 6.716], ["Al", 2.135, 1.493, 14.345], ["Al", 2.135, 1.493, 6.526], ["Al", 2.135, 11.0, 7.825], ["Al", 2.135, 11.0, 13.047], ["Al", 0.0, 0.545, 7.941], ["Al", 0.0, 0.545, 12.93], ["Al", 2.135, 6.093, 16.76], ["Al", 2.135, 6.093, 4.112], ["Al", 0.0, 12.458, 10.436]]}, "run_times": ["r²SCAN relaxation of a bulk crystal, in VASP, 2 runs (8 atoms): 83 to 162 s each on 16 vCPUs (AMD EPYC, Intel Xeon).", "r²SCAN bands of a bulk crystal, in VASP (8 atoms): 291 s on 32 vCPUs (AMD EPYC).", "PBEsol relaxation of a bulk crystal, in VASP, 2 runs (8 atoms): 23 to 60 s each on 16 vCPUs (AMD EPYC, Intel Xeon).", "PBEsol bands of a bulk crystal, in VASP (8 atoms): 120 s on 32 vCPUs (Intel Xeon).", "RPBE relaxation of a bulk crystal, in VASP, 2 runs (8 atoms): 17 to 88 s each on 16 vCPUs (AMD EPYC).", "RPBE bands of a bulk crystal, in VASP (8 atoms): 118 s on 32 vCPUs (AMD EPYC).", "PBEsol bands with spin–orbit coupling of a bulk crystal, in VASP (8 atoms): 582 s on 32 vCPUs (Intel Xeon).", "PBEsol relaxation of a wire, in VASP, 2 runs (40 atoms): 1,074 to 1,168 s each on 32 vCPUs (AMD EPYC).", "r²SCAN relaxation of a wire, in VASP (40 atoms): 1,106 s on 32 vCPUs (Intel Xeon).", "r²SCAN single point of a wire, in VASP, 2 runs (40 atoms): 1,329 to 2,664 s each on 32 vCPUs (AMD EPYC).", "r²SCAN bands of a wire, in VASP (40 atoms): 1,809 s on 32 vCPUs (Intel Xeon).", "r²SCAN single point of a bulk crystal, in VASP (8 atoms): 365 s on 16 vCPUs (Intel Xeon).", "PBEsol bands of a wire, in VASP (40 atoms): 1,227 s on 32 vCPUs (AMD EPYC).", "PBEsol single point of a bulk crystal, in VASP (8 atoms): 101 s on 16 vCPUs (AMD EPYC).", "RPBE bands of a wire, in VASP (40 atoms): 1,283 s on 32 vCPUs (AMD EPYC).", "RPBE single point of a bulk crystal, in VASP (8 atoms): 116 s on 16 vCPUs (AMD EPYC).", "PBEsol bands with spin–orbit coupling of a wire, in VASP (40 atoms): 4,153 s on 32 vCPUs (Intel Xeon)."]}